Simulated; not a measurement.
{"material": "I-42d AgAlS₂(110) on R-3c InF₃(10-14)", "family": "junctions of semiconductors and insulators", "design": {"substrate": "InF3", "film": "AgAlS2", "fit": 1}, "method": "One abrupt interface between two stoichiometric slabs in vacuum, at 0 K, with the film strained to the substrate. Indices are on the axes of each space group's standard setting. Each crystal was relaxed beforehand in r²SCAN+rVV10 in VASP. The learned potential PET-MAD ranked its faces and endings, and with D3 chose the arrangement, and but for magnetic metals and some other magnets set the film's thinning and inner displacements and each slab's far face, which DFT holds as they are. r²SCAN+rVV10 in our DFT code (PAW, 480 eV, dipole correction) relaxed up to 6 Å on each side of the interface, and the same atoms of each slab alone, for up to three pairs of endings. The values are those of the pair with the highest work of separation less the cost of its two cuts, which is the potential's less what the bare slabs gain in DFT. Band edges are those of the unstrained bulk crystals in HSE06, plus any spin–orbit shift from r²SCAN in VASP, lined up by the atoms' potentials in each slab's middle, and followed to the interface along any field there.", "check_against_measurements": {"summary": "The valence offsets were compared with published measurements on 103 pairs, whatever face was measured, and the conduction offsets on 40, many of them derived from measured gaps. They were 0.91 and 0.93 eV off (root mean square). Half of the valence offsets were within 0.38 eV, but 19 missed by over 1 eV, and the worst by 3.9 eV. Sorted afterwards, those with a face that is said to be made neutral by a partly filled plane, or with a warning of a field, did no better than predicting no change, and those with a gap of over 6 eV were about 1.2 eV off. The work and the dipole are unchecked. About a fifth of the library was added after this comparison: most of its magnets, ordered alloys and semimetals, every crystal of over 24 atoms, and those with Pr, Nd or a noble gas.", "properties": {"valence offset": {"bar": "missed, with a mean error in a change of 0.92 eV, against a bar of 0.35 and 1.76 for predicting no change", "least_change_taken_as_resolved": "0.95 eV"}, "conduction offset": {"bar": "missed, with a mean error in a change of 0.70 eV, against a bar of 0.35 and 1.42 for predicting no change", "least_change_taken_as_resolved": "0.95 eV"}}}, "known_limit": "Our DFT code often warns that a k-mesh, which is shifted off Γ, lacks the crystal's symmetry. For 107 bulk crystals with that warning, the HSE06 gaps were within 0.1 eV of VASP's. Its effect on the slabs is untested.", "warnings": ["Nothing tests how far the two crystals would react in time, or whether this interface could be grown. Other faces, endings or oxygen contents can give very different values."], "caution": "Some of these results are doubtful; see the notes after them.", "substrate": {"formula": "InF3", "space_group": "R-3c", "lattice_lengths_A": [5.083, 5.083, 14.821], "face": "(10-14)", "cells_in_the_ending": 1, "outer_planes_before_relaxing": "F₂, In₂F₂ at 1.0 Å, F₂ at 1.9 Å, F₂ at 2.8 Å", "on_the_relaxed_bare_face": "each element's outermost atom lies at a depth of 0.0 Å for F and 1.6 Å for In", "hse06_gap_eV": 6.44, "r2scan_rvv10_gap_without_spin_orbit_coupling_eV": 5.04, "spin_orbit_coupling_included": true, "bare_ionisation_energy_eV": 11.19, "bare_electron_affinity_eV": 4.75}, "film": {"formula": "AgAlS2", "space_group": "I-42d", "lattice_lengths_A": [5.707, 5.707, 10.278], "face": "(110)", "cells_in_the_ending": 1, "outer_planes_before_relaxing": "AgAlS, S at 0.4 Å, AgAlS at 2.1 Å, S at 2.4 Å", "on_the_relaxed_bare_face": "each element's outermost atom lies at a depth of 0.0 Å for S, 1.1 Å for Al and 1.1 Å for Ag", "note": "The lattice lengths are the unstrained crystal's, and the bare levels the strained film's.", "hse06_gap_eV": 3.19, "r2scan_rvv10_gap_without_spin_orbit_coupling_eV": 2.51, "spin_orbit_coupling_included": true, "bare_ionisation_energy_eV": 6.87, "bare_electron_affinity_eV": 3.68}, "fit": "2 cells of AgAlS₂(110) on 2 of InF₃(10-14), with [1-10] along [20-2-1], in 78.0 Å² and 184 atoms; the film is strained by −1.1% and −5.0% in the plane and +2.9% along its normal", "values": {"valence_offset_eV": 4.18, "conduction_offset_eV": 0.93, "work_of_separation_J_per_m2": 1.66, "shortest_distance_across_A": 1.7, "interface_dipole_eV": -0.14, "alignment": "staggered (type II), with the lower conduction edge in InF₃ and the higher valence edge in AgAlS₂"}, "standard_errors": {}, "definitions": {"valence_offset_eV": "The film's valence edge less the substrate's.", "conduction_offset_eV": "The film's conduction edge less the substrate's.", "work_of_separation_J_per_m2": "The energy to part the interface into two relaxed slabs, with the film still strained.", "shortest_distance_across_A": "The shortest distance between an atom of the substrate and one of the film.", "interface_dipole_eV": "How far joining raises the film's levels against the substrate's, from where a common vacuum level puts them."}, "search": ["the learned potential PET-MAD, with D3's dispersion, relaxed 32 placings, and has a work of separation of 1.79 J/m² for this one", "InF₃ ends, before relaxing and in one cell of its face, in F₂, In₂F₂ at 1.0 Å, F₂ at 1.9 Å, F₂ at 2.8 Å", "AgAlS₂ ends, before relaxing and in one cell of its face, in AgAlS, S at 0.4 Å, AgAlS at 2.1 Å, S at 2.4 Å"], "other_endings": [], "bonding": "shortest distance across 1.70 Å (Al–F, the film's atom first); contacts within 1.17 times their covalent radii and 0.7 Å of both atoms' shortest: Al–F 5.1 per nm² at 1.70–1.84 Å, S–In 5.1 per nm² at 2.42–2.61 Å", "structure": {"cell_A": [[0.0, 7.672, 0.0], [-10.165, 0.0, 0.0], [0.0, 0.0, 51.2]], "symbols": "F F In In F F F F F F In In F F F F F F In In F F F F F F In In F F F F F F In In F F F F F F In In F F F F F F In In F F F F F F In In F F F F F F In In F F F F F F In In F F F F F F In In F F F F F F In In F F F F F F In In F F F F F F In In F F F F S Ag Al S S Ag Al S S Ag Al S S Ag Al S S Ag Al S S Ag Al S S Ag Al S S Ag Al S S Ag Al S S Ag Al S S Ag Al S S Ag Al S S Ag Al S S Ag Al S S Ag Al S S Ag Al S S Ag Al S S Ag Al S", "substrate_atoms": 112, "positions_from_the_learned_potential_A": [[-3.97, 3.41, 6.55], [-1.13, 7.3, 6.59], [-5.15, 6.64, 8.07], [-5.02, 2.79, 8.06], [-4.26, 0.86, 8.18], [-0.81, 4.7, 8.16], [-1.64, 2.08, 8.97], [-3.43, 5.92, 8.97], [-0.92, 6.97, 9.92], [-4.15, 3.14, 9.91], [-2.52, 2.33, 10.88], [-2.57, 6.17, 10.88], [-1.75, 4.26, 10.9], [-3.33, 0.43, 10.9], [-4.25, 5.42, 11.82], [-0.84, 1.59, 11.82], [-3.41, 2.64, 12.74], [-1.67, 6.48, 12.74], [-5.08, 5.71, 13.7], [-5.08, 1.87, 13.7], [-4.28, 7.63, 13.7], [-0.81, 3.79, 13.7], [-1.67, 1.11, 14.67], [-3.41, 4.94, 14.67], [-0.87, 6.01, 15.57], [-4.21, 2.17, 15.57], [-2.54, 1.4, 16.54], [-2.54, 5.24, 16.54], [-1.74, 3.32, 16.54], [-3.35, 7.16, 16.54], [-4.21, 4.47, 17.51], [-0.87, 0.64, 17.51], [-3.41, 1.7, 18.41], [-1.67, 5.54, 18.41], [-5.08, 4.77, 19.37], [-5.08, 0.94, 19.37], [-4.28, 6.69, 19.37], [-0.81, 2.85, 19.37], [-1.67, 0.17, 20.34], [-3.41, 4.0, 20.34], [-0.83, 5.06, 21.26], [-4.25, 1.27, 21.27], [-2.56, 0.5, 22.16], [-2.56, 4.37, 22.17], [-1.87, 2.44, 22.36], [-3.35, 6.28, 22.11], [-4.31, 4.08, 23.29], [-0.82, 7.51, 23.14], [-3.24, 0.52, 24.13], [-1.54, 4.72, 23.94], [-5.18, 4.34, 25.15], [-4.99, 0.28, 25.25], [-3.53, 5.69, 25.32], [-0.78, 2.02, 25.25], [-1.47, 6.9, 26.11], [-1.6, 4.41, 26.55], [-9.05, 3.41, 6.55], [-6.21, 7.3, 6.59], [-0.06, 6.64, 8.07], [-10.1, 2.79, 8.06], [-9.34, 0.86, 8.18], [-5.89, 4.7, 8.16], [-6.72, 2.08, 8.97], [-8.52, 5.92, 8.97], [-6.01, 6.97, 9.92], [-9.23, 3.14, 9.91], [-7.6, 2.33, 10.88], [-7.65, 6.17, 10.88], [-6.83, 4.26, 10.9], [-8.42, 0.43, 10.9], [-9.33, 5.42, 11.82], [-5.92, 1.59, 11.82], [-8.49, 2.64, 12.74], [-6.76, 6.48, 12.74], [-10.17, 5.71, 13.7], [-10.17, 1.87, 13.7], [-9.36, 7.63, 13.7], [-5.89, 3.79, 13.7], [-6.76, 1.11, 14.67], [-8.49, 4.94, 14.67], [-5.95, 6.01, 15.57], [-9.3, 2.17, 15.57], [-7.62, 1.4, 16.54], [-7.62, 5.24, 16.54], [-6.82, 3.32, 16.54], [-8.43, 7.16, 16.54], [-9.3, 4.47, 17.51], [-5.95, 0.64, 17.51], [-8.49, 1.7, 18.41], [-6.76, 5.54, 18.41], [-10.17, 4.77, 19.37], [-10.17, 0.94, 19.37], [-9.36, 6.69, 19.37], [-5.89, 2.85, 19.37], [-6.76, 0.17, 20.34], [-8.49, 4.0, 20.34], [-5.98, 5.05, 21.26], [-9.28, 1.2, 21.27], [-7.58, 0.46, 22.2], [-7.64, 4.24, 22.18], [-6.79, 2.36, 22.16], [-8.28, 6.2, 22.39], [-9.31, 3.51, 23.23], [-5.92, 7.65, 23.43], [-8.46, 0.91, 24.09], [-6.98, 4.19, 24.19], [-0.0, 3.97, 25.07], [-10.14, 0.13, 24.98], [-9.34, 5.91, 25.0], [-4.77, 2.35, 25.14], [-6.14, 6.18, 25.67], [-6.74, 1.26, 26.29], [-4.02, 4.06, 44.65], [-3.07, 2.14, 43.51], [-3.27, 5.71, 43.53], [-4.27, 7.64, 43.88], [-1.59, 5.82, 42.08], [-10.16, 0.15, 42.36], [-0.29, 3.99, 41.95], [-6.54, 5.94, 41.65], [-4.12, 0.25, 40.07], [-2.74, 5.84, 39.81], [-2.8, 2.03, 39.85], [-4.18, 3.79, 39.76], [-6.64, 5.73, 38.0], [-0.14, 3.96, 37.8], [-5.31, 3.96, 37.8], [-1.56, 6.02, 37.61], [-4.1, 4.1, 35.92], [-2.68, 2.04, 35.73], [-2.77, 5.87, 35.72], [-4.1, 7.65, 35.53], [-1.55, 5.73, 33.84], [-0.14, 0.13, 33.64], [-0.23, 3.96, 33.65], [-6.64, 6.02, 33.45], [-4.0, 0.22, 31.83], [-2.55, 5.84, 31.42], [-2.73, 2.04, 31.54], [-4.08, 3.81, 31.38], [-6.64, 5.73, 29.81], [-5.11, 0.04, 29.58], [-0.36, 0.02, 29.44], [-1.57, 5.9, 29.13], [-4.36, 4.22, 27.6], [-2.99, 2.19, 27.83], [-2.63, 5.83, 26.91], [-3.95, 7.67, 27.43], [-9.1, 0.22, 44.65], [-8.15, 5.98, 43.51], [-8.35, 1.87, 43.53], [-9.35, 3.8, 43.88], [-6.67, 1.98, 42.08], [-5.08, 3.98, 42.36], [-5.37, 0.15, 41.95], [-1.46, 2.1, 41.65], [-9.21, 4.09, 40.07], [-7.82, 2.0, 39.81], [-7.88, 5.87, 39.85], [-9.26, 7.62, 39.76], [-1.55, 1.9, 38.0], [-5.22, 0.13, 37.8], [-0.23, 0.12, 37.8], [-6.64, 2.18, 37.61], [-9.18, 0.26, 35.92], [-7.76, 5.88, 35.73], [-7.85, 2.04, 35.72], [-9.18, 3.82, 35.53], [-6.64, 1.9, 33.84], [-5.22, 3.96, 33.64], [-5.31, 0.12, 33.65], [-1.56, 2.18, 33.45], [-9.26, 4.08, 31.73], [-7.9, 2.0, 31.67], [-7.93, 5.85, 31.61], [-9.26, 7.61, 31.33], [-1.39, 1.99, 29.74], [-10.06, 4.02, 29.14], [-5.39, 3.91, 29.55], [-6.64, 2.07, 29.48], [-9.27, 0.26, 27.53], [-7.72, 6.0, 27.59], [-7.72, 1.86, 27.54], [-8.67, 3.78, 27.05]], "relaxed_positions_A": [[-3.97, 3.41, 6.55], [-1.13, 7.3, 6.59], [-5.15, 6.64, 8.07], [-5.02, 2.79, 8.06], [-4.26, 0.86, 8.18], [-0.81, 4.7, 8.16], [-1.64, 2.08, 8.97], [-3.43, 5.92, 8.97], [-0.92, 6.97, 9.92], [-4.15, 3.14, 9.91], [-2.52, 2.33, 10.88], [-2.57, 6.17, 10.88], [-1.75, 4.26, 10.9], [-3.33, 0.43, 10.9], [-4.25, 5.42, 11.82], [-0.84, 1.59, 11.82], [-3.41, 2.64, 12.74], [-1.67, 6.48, 12.74], [-5.08, 5.71, 13.7], [-5.08, 1.87, 13.7], [-4.28, 7.63, 13.7], [-0.81, 3.79, 13.7], [-1.67, 1.11, 14.67], [-3.41, 4.94, 14.67], [-0.87, 6.01, 15.57], [-4.21, 2.17, 15.57], [-2.54, 1.4, 16.54], [-2.54, 5.24, 16.54], [-1.74, 3.32, 16.54], [-3.35, 7.16, 16.54], [-4.21, 4.47, 17.51], [-0.87, 0.64, 17.51], [-3.41, 1.7, 18.41], [-1.67, 5.54, 18.41], [-5.08, 4.77, 19.37], [-5.08, 0.94, 19.37], [-4.28, 6.69, 19.37], [-0.81, 2.85, 19.37], [-1.67, 0.17, 20.34], [-3.41, 4.0, 20.34], [-0.88, 5.08, 21.21], [-4.21, 1.26, 21.23], [-2.53, 0.5, 22.2], [-2.59, 4.39, 22.2], [-1.87, 2.46, 22.3], [-3.35, 6.3, 22.05], [-4.33, 4.12, 23.3], [-0.78, 7.55, 23.16], [-3.26, 0.51, 24.12], [-1.51, 4.74, 23.91], [-5.21, 4.3, 25.21], [-5.01, 0.24, 25.26], [-3.55, 5.66, 25.3], [-0.8, 2.03, 25.15], [-1.48, 6.86, 26.06], [-1.57, 4.39, 26.5], [-9.05, 3.41, 6.55], [-6.21, 7.3, 6.59], [-0.06, 6.64, 8.07], [-10.1, 2.79, 8.06], [-9.34, 0.86, 8.18], [-5.89, 4.7, 8.16], [-6.72, 2.08, 8.97], [-8.52, 5.92, 8.97], [-6.01, 6.97, 9.92], [-9.23, 3.14, 9.91], [-7.6, 2.33, 10.88], [-7.65, 6.17, 10.88], [-6.83, 4.26, 10.9], [-8.42, 0.43, 10.9], [-9.33, 5.42, 11.82], [-5.92, 1.59, 11.82], [-8.49, 2.64, 12.74], [-6.76, 6.48, 12.74], [-10.17, 5.71, 13.7], [-10.17, 1.87, 13.7], [-9.36, 7.63, 13.7], [-5.89, 3.79, 13.7], [-6.76, 1.11, 14.67], [-8.49, 4.94, 14.67], [-5.95, 6.01, 15.57], [-9.3, 2.17, 15.57], [-7.62, 1.4, 16.54], [-7.62, 5.24, 16.54], [-6.82, 3.32, 16.54], [-8.43, 7.16, 16.54], [-9.3, 4.47, 17.51], [-5.95, 0.64, 17.51], [-8.49, 1.7, 18.41], [-6.76, 5.54, 18.41], [-10.17, 4.77, 19.37], [-10.17, 0.94, 19.37], [-9.36, 6.69, 19.37], [-5.89, 2.85, 19.37], [-6.76, 0.17, 20.34], [-8.49, 4.0, 20.34], [-5.99, 5.07, 21.22], [-9.25, 1.2, 21.23], [-7.57, 0.47, 22.23], [-7.64, 4.25, 22.2], [-6.79, 2.37, 22.1], [-8.3, 6.22, 22.29], [-9.33, 3.52, 23.18], [-5.92, 7.6, 23.4], [-8.44, 0.92, 24.09], [-6.98, 4.21, 24.16], [0.02, 3.97, 25.05], [-10.12, 0.14, 25.04], [-9.33, 5.92, 24.88], [-5.01, 2.29, 24.92], [-6.17, 6.14, 25.66], [-6.74, 1.18, 26.35], [-3.97, 4.08, 44.65], [-3.02, 2.17, 43.52], [-3.23, 5.73, 43.53], [-4.23, 7.66, 43.89], [-1.54, 5.84, 42.08], [-10.12, 0.17, 42.36], [-0.24, 4.01, 41.95], [-6.49, 5.96, 41.65], [-4.08, 0.28, 40.07], [-2.69, 5.86, 39.81], [-2.76, 2.06, 39.85], [-4.13, 3.81, 39.76], [-6.59, 5.76, 38.0], [-0.09, 3.99, 37.8], [-5.26, 3.98, 37.8], [-1.52, 6.04, 37.61], [-4.05, 4.12, 35.92], [-2.64, 2.07, 35.73], [-2.72, 5.9, 35.73], [-4.05, 7.68, 35.53], [-1.51, 5.76, 33.85], [-0.09, 0.15, 33.65], [-0.18, 3.98, 33.65], [-6.6, 6.04, 33.46], [-3.95, 0.24, 31.82], [-2.51, 5.85, 31.45], [-2.69, 2.07, 31.56], [-4.05, 3.82, 31.36], [-6.56, 5.76, 29.81], [-5.07, 0.12, 29.6], [-0.38, 0.01, 29.45], [-1.57, 5.87, 29.11], [-4.3, 4.11, 27.57], [-2.95, 2.08, 27.91], [-2.62, 5.79, 26.89], [-3.96, 7.61, 27.42], [-9.05, 0.25, 44.65], [-8.1, 6.0, 43.52], [-8.31, 1.9, 43.53], [-9.31, 3.83, 43.89], [-6.62, 2.01, 42.08], [-5.03, 4.01, 42.36], [-5.32, 0.18, 41.95], [-1.41, 2.13, 41.65], [-9.16, 4.11, 40.07], [-7.78, 2.03, 39.81], [-7.84, 5.89, 39.85], [-9.21, 7.65, 39.76], [-1.51, 1.92, 38.0], [-5.18, 0.15, 37.8], [-0.18, 0.14, 37.8], [-6.6, 2.21, 37.61], [-9.14, 0.29, 35.92], [-7.72, 5.9, 35.73], [-7.81, 2.06, 35.73], [-9.13, 3.84, 35.53], [-6.59, 1.92, 33.85], [-5.18, 3.99, 33.65], [-5.26, 0.14, 33.65], [-1.52, 2.21, 33.46], [-9.24, 4.12, 31.7], [-7.95, 2.0, 31.77], [-7.87, 5.86, 31.62], [-9.24, 7.6, 31.3], [-1.34, 2.01, 29.76], [-9.98, 4.05, 29.09], [-5.38, 3.9, 29.54], [-6.69, 2.09, 29.51], [-9.3, 0.28, 27.52], [-7.8, 6.01, 27.71], [-7.72, 1.86, 27.56], [-8.59, 3.78, 26.96]], "largest_force_eV_per_A": 0.074}, "notes_on_the_results": {"warnings": ["The joined cell has rearranged, moving an atom of F in InF₃ by 2.6 Å, and another search could end elsewhere.", "Alone, the slab of InF₃ has rearranged, moving an atom of F by 2.0 Å. Its bare levels are that slab's, and the work is measured against it.", "The calculated cell of InF₃ differs in shape from its measured one by over 5%, so the fit and the strains may not be the real crystal's."]}, "run_times": ["structure search with the learned potential PET-MAD and D3 (184 atoms): 463 s on 16 vCPUs (Intel Xeon).", "r²SCAN+rVV10 potentials and edges of a bulk crystal in our DFT code, 2 runs (8 atoms): 5 to 10 s each on 16 vCPUs (AMD EPYC).", "HSE06 band edges of a bulk crystal in our DFT code, 2 runs (8 atoms): 8 to 9 s each on 16 vCPUs (AMD EPYC, Intel Xeon).", "r²SCAN+rVV10 relaxation of a slab in our DFT code, 3 runs (72 to 184 atoms): 52 to 738 s each on 16 vCPUs (AMD EPYC, Intel Xeon).", "r²SCAN+rVV10 single point of a slab in our DFT code, 3 runs (72 to 184 atoms): 25 to 247 s each on 16 vCPUs (AMD EPYC, Intel Xeon)."]}